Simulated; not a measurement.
{"formula": "CeRhGe", "space_group": "Pnma", "property": "Bader charges", "method": {"name": "r²SCAN, with Bader's analysis of the density", "program": "our DFT code", "known_error": "In our tests on over 100 crystals, our DFT code's and VASP's mean charges of an element differed by 0.01 e in the median, and by about 0.3 e at most, in perchlorates, where our DFT code's match a calculation with all the electrons."}, "notes": ["A Bader charge is not an oxidation state: in a salt it's usually smaller, and in an alloy it also counts how the atoms share the space.", "Our own script averages the atoms' charges, and gives any maximum of the density on a bond between two like atoms of a non-metal or metalloid to those atoms.", "Electrons between the atoms, as in an electride, count as an atom's unless the density has a maximum there.", "The remaining notes are on the crystal's structure and ground state.", "A real form can lie above another if it is made at high pressure or temperature. DFT can also misrank two forms, as r²SCAN puts rutile above anatase, and hcp Co above bcc.", "r²SCAN leaves the 4f electron of trivalent Ce at the Fermi level, which can make an insulator a metal. A partly filled 4f shell has several states in r²SCAN, and a calculation can end in one that is up to 0.1 eV per atom above the lowest.", "r²SCAN can give a metal moments that are too large, or that the real one lacks, and can choose the wrong order."], "caution": "The crystal's structure or ground state is in some doubt; see the notes after the results.", "values": {"mean_charges_e": {"Ce": 1.32, "Rh": -0.9, "Ge": -0.42}, "mean_basin_volumes_Å3": {"Ce": 20.1, "Rh": 20.0, "Ge": 18.4}}, "structure": {"cell": {"a": 7.481, "b": 4.453, "c": 7.023}, "sites": [["Ce", "4c", 0.0147, 0.25, 0.1724], ["Rh", "4c", 0.3657, 0.25, 0.9318], ["Ge", "4c", 0.1982, 0.25, 0.6122]], "relaxed_in": "r²SCAN", "starting_structure": "a measured one from the Crystallography Open Database"}, "ground_state": {"method": "r²SCAN", "program": "our DFT code", "energy_above_hull_meV_per_atom": 25, "magnetic_order": "antiferromagnetic", "kind_of_order_is_decided_in_this_method": false}, "notes_on_the_results": {"notes": ["The remaining notes are on the crystal's structure and ground state.", "Started from a learned potential's guess instead, DFT relaxes the crystal into another form, with space group Pnma and 19.77 Å³ per atom, which is 3 meV per atom lower.", "The crystal lies 25 meV per atom above another structure of this formula, one from Alexandria in space group Pmmn."]}, "run_times": {"this_property": ["Our DFT code, r²SCAN single point with Bader charges (12 atoms, 400 k-points, spin-polarised): 5.0 min on 16 vCPUs (AMD EPYC)."]}}